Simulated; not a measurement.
{"formula": "C10H10BiN11", "space_group": "Cmc2_1", "property": "relaxed structure and formation energy", "method": {"name": "r²SCAN+rVV10", "program": "our DFT code", "known_error": "On molecular and organic crystals with hydrogen in our tests, none with a Hubbard U, it put 14 formation energies 0.1 eV per atom below their measured enthalpies, and made volumes 5% too small, on average. Its competing phases and elements may have used any of our builds. Put on one zero, their energies agreed within 0.13 meV per atom in nine of ten, but about one magnetic run in fifty ended in another state."}, "notes": ["The values with spin–orbit coupling rest on a further run, with no atom moved. All the others leave it out. In our tests on six compounds, our DFT code and VASP differed by 0.01 eV per atom on average in the coupling's effect on the formation energy.", "The hull is built from a list of measured and predicted phases of these elements, in the same method. Most of those were relaxed by a learned potential and then loosely by DFT, which in a few left the potential's cell as it was.", "Without spin–orbit coupling, which lowers free atoms of Tl, Pb, Bi and Po, the cohesive energy is too high.", "The formation energy leaves out zero-point energy, which matters with so much hydrogen.", "The cohesive energy is relative to free atoms, and not to free molecules.", "An organic compound can lie far above the hull and still keep, since its bonds change only over high barriers.", "The groups are judged by their atoms' distances, and leave out bonds to metals.", "A label such as C1 counts that element's sites, in the structure's order.", "Our list of phases has no other structure of this formula, so none was compared.", "r²SCAN makes azides too stable beside N₂. In our tests without dispersion, 11 metal azides all came out below their measured formation enthalpies (Gray and Waddington, 1956, Proc. R. Soc. Lond. A 235, 106), by 0.5 to 1.1 eV for each N₃ group. So an azide can seem stable though the real one would release energy by giving off N₂.", "Without spin–orbit coupling, the gap in r²SCAN+rVV10 of a compound of Pb, Bi or Po can be far wider than the real one, as it is in PbTe and Bi₂Te₃.", "With spin–orbit coupling a gap in r²SCAN+rVV10 is usually too narrow, so it needn't be nearer the real one than the gap without."], "structure": {"cell": {"a": 21.804, "b": 10.509, "c": 6.215}, "sites": [["Bi", "4a", 0, 0.1356, 0.0114], ["C", "8b", 0.1076, 0.3088, 0.2732], ["C", "8b", 0.1466, 0.2693, 0.9347], ["C", "8b", 0.1609, 0.3703, 0.336], ["C", "8b", 0.2015, 0.3286, 0.9853], ["C", "8b", 0.2088, 0.3804, 0.1897], ["N", "4a", 0, 0.2605, 0.705], ["N", "4a", 0, 0.3743, 0.7362], ["N", "4a", 0, 0.4829, 0.7556], ["N", "8b", 0.0652, 0.0062, 0.8066], ["N", "8b", 0.1007, 0.2596, 0.0764], ["N", "8b", 0.115, 0.0209, 0.3766], ["N", "8b", 0.1628, 0.0489, 0.4377], ["H", "8b", 0.0695, 0.2971, 0.384], ["H", "8b", 0.1386, 0.2273, 0.7773], ["H", "8b", 0.1644, 0.4091, 0.4968], ["H", "8b", 0.238, 0.3349, 0.8678], ["H", "8b", 0.2513, 0.4277, 0.233]], "relaxed_in": "r²SCAN+rVV10", "before_relaxation": {"source": "a measured one from the Crystallography Open Database", "space_group": "Cmc2_1", "cell": {"a": 21.797, "b": 10.838, "c": 6.282}, "sites": [["Bi", "4a", 0, 0.1296, 0], ["C", "8b", 0.1047, 0.3084, 0.2621], ["C", "8b", 0.1484, 0.2653, 0.9398], ["C", "8b", 0.1561, 0.3726, 0.3293], ["C", "8b", 0.2018, 0.3273, 0.9938], ["C", "8b", 0.2055, 0.3823, 0.1927], ["N", "4a", 0, 0.2493, 0.7023], ["N", "4a", 0, 0.3595, 0.7374], ["N", "4a", 0, 0.4635, 0.7621], ["N", "8b", 0.0651, 0.0067, 0.8034], ["N", "8b", 0.1003, 0.2557, 0.072], ["N", "8b", 0.1147, 0.0211, 0.3766], ["N", "8b", 0.1624, 0.0494, 0.4366], ["H", "8b", 0.0709, 0.3017, 0.3568], ["H", "8b", 0.1457, 0.228, 0.8033], ["H", "8b", 0.1574, 0.4092, 0.4666], ["H", "8b", 0.2352, 0.3319, 0.8967], ["H", "8b", 0.2413, 0.4259, 0.2343]]}}, "values": {"formation_energy_eV_per_atom": 0.164, "energy_above_hull_meV_per_atom": 345, "cohesive_energy_eV_per_atom": 4.7, "band_gap_eV": 3.15, "gap_is_direct": false, "least_direct_gap_eV": 3.23, "density_g_per_cm3": 2.3, "volume_Å3_per_atom": 11.13, "magnetic_order": "none", "formation_energy_with_spin_orbit_eV_per_atom": 0.177, "band_gap_with_spin_orbit_eV": 2.85, "least_direct_gap_with_spin_orbit_eV": 2.89, "covalent_groups_of_non_metals_per_formula_unit": {"C5H5N": 2, "N3": 3}, "dimensions_of_bonding": 0, "is_polar": true, "nearest_neighbours_Å": {"C–H": 1.08, "N–N": 1.15, "C–N": 1.34, "Bi–N": 2.31}, "neighbours": {"Bi": "7 N at 2.31 to 2.76 Å [3 more N at 3.04 to 3.11 Å]", "C1 and C2": "1 H at 1.09 Å, 1 N at 1.34 Å and 1 C at 1.39 Å (N–C–C 122°)", "C3, C4 and C5": "1 H at 1.08 to 1.09 Å and 2 C at 1.39 Å (C–C–C 119°)", "N1": "1 N at 1.21 Å and 1 Bi at 2.31 Å (N–N–Bi 115°)", "N2 and N6": "2 N at 1.15 to 1.21 Å (177 to 178° apart)", "N3 and N7": "1 N at 1.15 Å", "N4": "1 N at 1.20 Å and 2 Bi at 2.34 and 2.76 Å", "N5": "2 C at 1.34 Å (119° apart) and 1 Bi at 2.58 Å", "H1, H2, H3, H4 and H5": "1 C at 1.08 to 1.09 Å"}, "lowest_mixture_of_other_formulas": [{"formula": "C3H6N6", "space_group": "P2_1/c", "share_of_atoms": 0.781, "formation_energy_eV_per_atom": -0.23}, {"formula": "C", "share_of_atoms": 0.156}, {"formula": "N2", "space_group": "P4_2/mnm", "share_of_atoms": 0.031, "formation_energy_eV_per_atom": -0.047, "structure_is_from": "the Materials Project"}, {"formula": "Bi", "share_of_atoms": 0.031}], "energy_above_that_mixture_meV_per_atom": 345}, "measured": ["Measured at 100 K: a = 21.797 Å, b = 10.838 Å and c = 6.282 Å (Chem.Commun., 2011; COD 7106120). The relaxed volume is 4.0% smaller. In the measured cell, the relaxed fractional coordinates put every atom within 0.24 Å of its measured place."], "notes_on_the_results": {"notes": ["DFT reaches this structure both by itself and after a learned potential has taken the relaxation's first steps. No distortion of lower symmetry was looked for, except any that an order of spins or orbitals brings, so the crystal may be unstable against one.", "Through its 7 N, Bi shares edges with 2 Bi. That count leaves out C.", "The strongest bonds, judged by their lengths, form separate BiC₁₀N₁₁H₁₀ groups, and the shortest contact between those is N–H at 2.52 Å. Between atoms other than H it is Bi–N at 2.76 Å.", "The formation energy is relative to rhombohedral Bi, graphite, N₂ molecules and H₂ molecules.", "No moments survive from a start with parallel spins.", "The band gap is indirect, from a point near k = (0.11, 0.47, 0.29) to the zone-boundary point k = (1, 0, 0). The least direct gap lies at a point near k = (0, 0.4, 0.19). Here k is in the reciprocal axes of the conventional cell."]}, "run_times": {"relaxation_and_ground_state": ["The learned potential PET-MAD, first guess at the structure, which DFT may not use (64 atoms): 39 s on 4 vCPUs (AMD EPYC).", "Our DFT code, r²SCAN+rVV10 single point, 3 runs (64 atoms): from 12 s (12 k-points, spin-polarised) to 18 s (16 k-points, spin-polarised) on 16 vCPUs, summing to 42 s.", "Our DFT code, r²SCAN+rVV10 relaxation, 3 runs (64 atoms): from 29 s (60 k-points, 2 steps) to 52 s (12 k-points, 16 steps) on 16 vCPUs, summing to 2.1 min.", "Our DFT code, r²SCAN+rVV10 single point with band energies, 2 runs (64 atoms, 16 k-points): 36 s (bands at 39 k-points) and 37 s (bands at 59 k-points) on 16 vCPUs (AMD EPYC).", "Our DFT code, r²SCAN+rVV10+SOC single point with band energies, 2 runs (64 atoms, 12 k-points): 45 s (with a search for the band edges over many further k-points) and 57 s (bands at 13 k-points) on 16 vCPUs.", "Together these used 94 vCPU-minutes."]}}